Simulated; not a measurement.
{"formula": "RuZn2", "space_group": "I4_1/amd", "property": "orbital make-up of the electronic states", "method": {"name": "r²SCAN, with Löwdin's projections of the states", "program": "our DFT code", "known_error": "In our tests on 61 crystals, our DFT code and VASP agreed within 0.05 eV on a centre and 1 point on a share nine times in ten, but another choice of orbitals often changes a share by 10 to 60% of itself, and typically moves a centre by 0.1 eV, or by 0.3 for an early metal's d and 0.7 for a metal's p."}, "notes": ["Our DFT code projects the states on free atoms' orbitals, made orthogonal by Löwdin's method, and our own script averages over energy, so counts and shares are approximate.", "A shell's centre is the mean energy of the middle 80% of its filled states, over all its element's atoms, and its marks are the means around their 10% and 90% points. Its count includes its share of the bonds, so a formally empty shell has one too.", "In our tests against measurement (in arXiv:1505.05245 and arXiv:2007.11150), r²SCAN put the d states of Zn and Cd 1.6 to 3.2 eV too high.", "Energies are from the Fermi level, and states are counted down to −12 eV, or −17 for Zn 3d. A shell may have gaps between its marks, so its centre is a mean and needn't be a level. Weight in a distant band can pull a mark far out, and the centre too.", "Densities of states are of both spins, and are converged to about 5%, except beside narrow peaks and in dips. Those at the Fermi level are averaged over about 0.1 eV, so beside a steep edge they take in its tail.", "The rest of the states lies in shells that aren't named, such as most elements' outer s, or in no orbital, as between the atoms. Most metals' empty p shells aren't projected on, so their neighbours' counts and shares take in part of that weight.", "The remaining notes are on the crystal's structure and ground state.", "r²SCAN can give a metal moments that are too large, or that the real one lacks, and can choose the wrong order."], "caution": "The crystal's structure or ground state is in some doubt; see the notes after the results.", "values": {"filled_shells": {"Ru 4d": {"electrons_per_atom": 7.9, "centre_eV": -2.33, "lower_mark_eV": -5.2, "upper_mark_eV": -0.8}, "Zn 3d": {"electrons_per_atom": 10.0, "centre_eV": -7.51, "lower_mark_eV": -8.1, "upper_mark_eV": -6.9}}, "states_at_the_fermi_level_per_eV_per_atom": 0.36, "mean_states_per_eV_per_atom_in_ranges_from_the_fermi_level": {"−1.5 to 0 eV": 0.59, "−0.3 to 0 eV": 0.31, "0 to 0.3 eV": 0.39, "0 to 1.5 eV": 0.45}, "shares_at_the_fermi_level_percent": {"Ru 4d": 68, "Zn 3d": 2, "the rest": 30}, "states_at_the_fermi_level_per_eV_per_atom_of_its_element": {"Ru 4d": 0.73, "Zn 3d": 0.011}}, "structure": {"origin_choice": 2, "cell": {"a": 3.734, "c": 23.539}, "sites": [["Ru", "8e", 0, 0.25, 0.2984], ["Zn", "8e", 0, 0.25, 0.1249], ["Zn", "8e", 0, 0.25, 0.7871]], "relaxed_in": "r²SCAN", "starting_structure": "a calculated one from the Alexandria database"}, "ground_state": {"method": "r²SCAN", "program": "our DFT code", "energy_above_hull_meV_per_atom": 62, "magnetic_order": "ferromagnetic"}, "notes_on_the_results": {"notes": ["Within 1.5 eV of the Fermi level the density of states, per eV and atom and averaged over about 0.1 eV, is highest (0.97) at −1.35 eV. Within 1.5 eV of the Fermi level it is lowest (0.31) at −0.10 eV.", "The remaining notes are on the crystal's structure and ground state.", "The ground state leaves out spin–orbit coupling, which is strong on Ru, and can change or remove the moments, and with them the order and any gap."]}, "run_times": {"this_property": ["Our DFT code, r²SCAN single point with density of states (12 atoms, 10×10×10 k-mesh, 18×18×18 k-mesh for the density of states, spin-polarised): 2.4 min on 16 vCPUs (Intel Xeon)."]}}